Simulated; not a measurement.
{"formula": "HfZrO", "space_group": "P3m1", "property": "Bader charges", "method": {"name": "r²SCAN, with Bader's analysis of the density", "program": "our DFT code", "known_error": "In our tests on over 100 crystals, our DFT code's and VASP's mean charges of an element differed by 0.01 e in the median, and by about 0.3 e at most, in perchlorates, where our DFT code's match a calculation with all the electrons."}, "notes": ["A Bader charge is not an oxidation state: in a salt it's usually smaller, and in an alloy it also counts how the atoms share the space.", "Our own script averages the atoms' charges, and gives any maximum of the density on a bond between two like atoms of a non-metal or metalloid to those atoms.", "Electrons between the atoms, as in an electride, count as an atom's unless the density has a maximum there.", "The values leave out spin–orbit coupling."], "caution": "Some of these results are doubtful; see the notes after them.", "values": {"mean_charges_e": {"Hf": null, "Zr": 1.09, "O": -1.51}, "mean_basin_volumes_Å3": {"Hf": 18.6, "Zr": 16.2, "O": 11.0}, "electrons_outside_the_atoms_per_formula_unit": null}, "structure": {"cell": {"a": 3.238, "c": 5.183}, "sites": [["Hf", "1a", 0, 0, 0], ["Zr", "1b", "1/3", "2/3", 0.4727], ["O", "1c", "2/3", "1/3", 0.7429]], "relaxed_in": "r²SCAN", "starting_structure": "a calculated one from the Alexandria database"}, "ground_state": {"method": "r²SCAN", "program": "our DFT code", "energy_above_hull_meV_per_atom": 72, "magnetic_order": "none"}, "notes_on_the_results": {"notes": ["The density has maxima away from the nuclei, whose 0.24 electrons per formula unit belong to no atom.", "Some are so faint that a small change of the density could remove them. Hf has +0.66 e with them and about +0.48 without, so its charge is not settled.", "The basins leave out 3% of the cell, where the density is under 0.001 electrons per bohr³ or belongs to no atom.", "The remaining notes are on the crystal's structure and ground state.", "Another structure of this formula, one from Alexandria in space group P2_1/c, lies 50 meV per atom below the crystal."]}, "run_times": {"this_property": ["Our DFT code, r²SCAN single point with Bader charges (3 atoms, 5,616 k-points): 36 s on 4 vCPUs (AMD EPYC)."]}}